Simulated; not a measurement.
{"formula": "Sc4TiIn5", "space_group": "P4/mmm", "property": "magnetic ground state among collinear orders", "method": {"name": "r²SCAN", "program": "dft", "known_error": "On metals with no moment on V to Ni or in an f shell in our tests, it told rightly whether a magnet has a net moment or is an antiferromagnet in 4 of 7, gave moments to 7 of 18 that have no magnetic order, and made weak magnets' moments several times too large. Its competing phases and elements may have used any of our builds. Put on one zero, their energies agreed within 0.13 meV per atom in nine of ten, but about one magnetic run in fifty ended in another state."}, "notes": ["The moments are spins alone, and a site's is that within a sphere whose radius is about 0.4 of its atom's shortest bond.", "A label such as Sc1 counts that element's sites, in the structure's order.", "r²SCAN can give a metal moments that are too large, or that the real one lacks, and can choose the wrong order."], "caution": "Some of these results are doubtful; see the notes after them.", "structure": {"cell": {"a": 3.147, "c": 21.839}, "sites": [["Sc", "2g", 0, 0, 0.1959], ["Sc", "2g", 0, 0, 0.3988], ["Ti", "1a", 0, 0, 0], ["In", "1d", 0.5, 0.5, 0.5], ["In", "2h", 0.5, 0.5, 0.0944], ["In", "2h", 0.5, 0.5, 0.2976]], "relaxed_in": "r²SCAN", "starting_structure": "a calculated one from the Alexandria database"}, "values": {"magnetic_order": "antiferromagnetic", "kind_of_order_is_decided_in_this_method": true, "net_moment_μB_per_formula_unit": 0.0, "site_moments_μB": {"Sc1": [0.47, -0.47], "Sc2": [0.41, -0.41], "Ti": [1.03, -1.03]}, "list_of_orders": [{"order": "the ground state's order (spins opposed in all of the Sc1–Ti pairs at 4.23 Å, all of the Sc2–Sc2 pairs at 4.42 Å, all of the Sc1–Sc2 pairs at 4.43 Å and none of the Sc2–Sc2 pairs at 4.45 Å)", "energy_meV_per_magnetic_atom": -32}, {"order": "spins opposed in all of the Sc1–Ti pairs at 4.23 Å, all of the Sc2–Sc2 pairs at 4.42 Å, none of the Sc1–Sc2 pairs at 4.43 Å and none of the Sc2–Sc2 pairs at 4.45 Å", "energy_meV_per_magnetic_atom": -28}, {"order": "Sc opposed to Ti (spins opposed in all of the Sc1–Ti pairs at 4.23 Å, none of the Sc2–Sc2 pairs at 4.42 Å, none of the Sc1–Sc2 pairs at 4.43 Å and none of the Sc2–Sc2 pairs at 4.45 Å)", "energy_meV_per_magnetic_atom": -20}, {"order": "parallel spins (0.6 μB on Ti)", "energy_meV_per_magnetic_atom": 0}]}, "ground_state": {"method": "r²SCAN", "program": "dft", "energy_above_hull_meV_per_atom": 10}, "notes_on_the_results": {"notes": ["By their coarse meshes of k-points, the list's energies can be several meV off.", "Spins are parallel out to 21.11 Å, and opposed in all of the Ti–Ti pairs at 21.84 Å and in none at 22.03 Å. The spins form alternating (001) layers, 21.8 Å apart.", "This is the lowest state found from 31 collinear starts. The list's distances and energies, per Ti, are from rougher runs with fewer k-points, on the structure relaxed from parallel spins. With the two compared states relaxed and with the full k-points, this state lies 8.6 meV per Ti below parallel spins. The list leaves out further states, from −19.9 up."]}}